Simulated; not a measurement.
{"formula": "Na4OsH6", "space_group": "R-3c", "property": "spin–orbit splittings at the band edges", "method": {"name": "r²SCAN with spin–orbit coupling", "program": "dft", "known_error": "In our tests on 11 semiconductors with no atom heavier than tellurium, r²SCAN's split-off energies were typically 5% under the measured ones (in Carrier and Wei, arXiv:cond-mat/0403409), while its gaps are usually too narrow, and its spin splittings have had only one test against measurement (Sakano et al., arXiv:1205.3005)."}, "notes": ["The bands, and so the gap, were made self-consistent with spin–orbit coupling, with no atom moved.", "The crystal has an inversion, which with time reversal keeps every level twofold, so no band's spins are split.", "The remaining notes are on the crystal's structure and ground state.", "The gap in r²SCAN is typically 20 to 30% too narrow, by our tests.", "With spin–orbit coupling a gap in r²SCAN is usually too narrow, so it needn't be nearer the real one than the gap without."], "values": {"r²SCAN_gap_without_the_coupling_eV": 2.53, "r²SCAN_gap_with_the_coupling_eV": 2.25, "valence_top_at": "Γ", "conduction_bottom_at": "Γ", "valence_spin_splitting_meV": 0, "valence_spin_splitting_coefficient_α_eV_Å": 0, "conduction_spin_splitting_meV": 0, "conduction_spin_splitting_coefficient_α_eV_Å": 0}, "structure": {"cell": {"a": 9.082, "c": 11.374}, "sites": [["Na", "6a", 0, 0, 0.25], ["Na", "18e", 0.3815, 0, 0.25], ["Os", "6b", 0, 0, 0], ["H", "36f", 0.0306, 0.1702, 0.4124]], "relaxed_in": "r²SCAN", "starting_structure": "a guess, made by putting other elements into another crystal's structure, and relaxing or resizing it with learned potentials"}, "ground_state": {"method": "r²SCAN", "program": "dft", "energy_above_hull_meV_per_atom": 0, "magnetic_order": "none"}, "notes_on_the_results": {"notes": ["Without the coupling, the conduction edge at Γ has three levels within 16 meV. With it, the second pair of levels there lies 46 meV higher than the first, and the third 54 meV higher. The closest fit to one threefold level has a split-off energy of 48 meV. That doesn't count as a value, since unrelated levels can fit so small an energy by chance.", "Without the coupling, the valence edge isn't a threefold level that lies clear of the other bands, so it gets no split-off energy."]}, "run_times": {"this_property": ["r²SCAN+SOC single point with band energies (22 atoms, 32 k-points, with a search for the band edges over many further k-points): 12 s on 16 vCPUs (Intel Xeon)."]}}